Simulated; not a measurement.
{"formula": "Cs2ZnBr4", "space_group": "Pnma", "property": "surface energy and band edges", "of": {"face": "(0 0 1)", "termination": "Cs, with 2 Br at 0.15 Å beneath it as cut"}, "method": {"name": "r²SCAN+rVV10 on a slab, with HSE06 for the band edges that are marked so", "program": "dft", "known_error": "In our tests on ten faces, ionisation energies were on average 0.4 eV off in HSE06 and 0.8 in r²SCAN, and up to 1.1 and 1.7 too low (MgO), and seven faces' affinities 0.3 and 0.4 eV off on average, and up to 0.9 and 1.2; the surface energy is untested."}, "notes": ["The band edges are the crystal's own, and leave out the face's states in the gap.", "The cut breaks 15.5 Cs–Br (3.60 to 4.26 Å) bonds per nm², for the two new faces together.", "The slab is bare and stoichiometric. A learned potential (PET-OMat) chose its cut and starting positions, from which r²SCAN+rVV10 relaxed it, with its middle held. A reconstruction may have been missed.", "The remaining notes are on the crystal's structure and ground state.", "The gap of a halide in r²SCAN+rVV10 is typically 25 to 35% too narrow, by our tests."], "values": {"surface_energy_J_per_m2": 0.16, "ionisation_energy_eV": 6.18, "electron_affinity_eV": 1.69, "ionisation_energy_hse06_eV": 6.64, "electron_affinity_hse06_eV": 1.48, "gap_at_face_eV": 4.35, "filled_surface_states_above_valence_top_eV": 0.14, "tensile_surface_stress_averaged_over_directions_N_per_m": 0.1, "outer_atoms_move_out_from_slab_middle_A": {"Cs": 0.03}}, "structure": {"cell": {"a": 10.167, "b": 7.628, "c": 13.268}, "sites": [["Cs", "4c", 0.0264, 0.25, 0.1657], ["Cs", "4c", 0.3623, 0.25, 0.8971], ["Zn", "4c", 0.2609, 0.25, 0.5789], ["Br", "4c", 0.1889, 0.25, 0.4065], ["Br", "4c", 0.4953, 0.25, 0.6062], ["Br", "8d", 0.1681, -0.0067, 0.6543]], "relaxed_in": "r²SCAN+rVV10", "starting_structure": "a measured one from the Crystallography Open Database", "slab": {"atoms": 56, "thickness_A": 26.5, "surface_cell": {"a": 7.63, "b": 10.17, "gamma": 90.0}}}, "ground_state": {"method": "r²SCAN+rVV10", "program": "dft", "energy_above_hull_meV_per_atom": 0, "magnetic_order": "none"}, "run_times": {"this_property": ["The learned potential PET-OMat, first guess at the structure, which DFT may not use (28 atoms): 13 s on 4 vCPUs (AMD EPYC).", "The learned potential PET-OMat, screening and relaxations of candidate slabs, 4 runs: from 1.7 min (at most 128 atoms, 1 face) to 9.8 min (at most 128 atoms, 12 faces) on 16 vCPUs (AMD EPYC), summing to 18 min.", "r²SCAN+rVV10 relaxation in a fixed cell, 8 runs (cell with vacuum): from 28 s (28 atoms, 6 k-points, 4 steps) to 3.0 min (84 atoms, 6 k-points, 5 steps) on 16 vCPUs, summing to 12 min.", "r²SCAN+rVV10 single point, 4 runs (28 atoms): from 37 s (12 k-points) to 60 s (6 k-points, cell with vacuum) on 4 vCPUs (Intel Xeon), summing to 2.9 min.", "r²SCAN+rVV10 single point, 11 runs: from 16 s (28 atoms, 18 k-points) to 1.7 min (84 atoms, 4 k-points, cell with vacuum) on 16 vCPUs, summing to 8.2 min.", "r²SCAN+rVV10 single point with band energies, 4 runs (cell with vacuum): from 2.4 min (56 atoms, 6 k-points, bands at 14 k-points) to 4.8 min (84 atoms, 6 k-points, bands at 14 k-points) on 16 vCPUs (Intel Xeon), summing to 15 min.", "r²SCAN+rVV10 single point with band energies (28 atoms, 8 k-points, bands at 1 k-point): 22 s on 4 vCPUs (Intel Xeon).", "HSE06 single point with band energies (28 atoms, 4 k-points, bands at 1 k-point): 20 s on 32 vCPUs (Intel Xeon).", "HSE06 single point, 4 runs (cell with vacuum): from 57 s (28 atoms, 4 k-points) to 2.6 min (56 atoms, 2 k-points) on 16 vCPUs, summing to 6.8 min.", "Together these used 17 vCPU-hours.", "These runs were for 4 cuts of its faces together."]}}